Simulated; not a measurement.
{"formula": "HoNiSi2", "space_group": "Cmcm", "property": "orbital make-up of the electronic states", "method": {"name": "r²SCAN, with Löwdin's projections of the states", "program": "our DFT code", "known_error": "In our tests on 61 crystals, our DFT code and VASP agreed within 0.05 eV on a centre and 1 point on a share nine times in ten, but another choice of orbitals often changes a share by 10 to 60% of itself, and typically moves a centre by 0.1 eV, or by 0.3 for an early metal's d and 0.7 for a metal's p."}, "notes": ["Our DFT code projects the states on free atoms' orbitals, made orthogonal by Löwdin's method, and our own script averages over energy, so counts and shares are approximate.", "A shell's centre is the mean energy of the middle 80% of its filled states, over all its element's atoms, and its marks are the means around their 10% and 90% points. Its count includes its share of the bonds, so a formally empty shell has one too.", "Energies are from the Fermi level, and states are counted down to −12 eV, or −17 for Ho 5d and Si 3p. A shell may have gaps between its marks, so its centre is a mean and needn't be a level. Weight in a distant band can pull a mark far out, and the centre too.", "Densities of states are of both spins, and are converged to about 5%, except beside narrow peaks and in dips. Those at the Fermi level are averaged over about 0.1 eV, so beside a steep edge they take in its tail.", "The rest of the states lies in shells that aren't named, such as most elements' outer s, or in no orbital, as between the atoms. Most metals' empty p shells aren't projected on, so their neighbours' counts and shares take in part of that weight.", "The d shell of Ho is wide enough to take in part of the neighbours' states, so its weight in the filled states and at the Fermi level can be too high.", "The remaining notes are on the crystal's structure and ground state.", "Ho is calculated as trivalent, with its 4f electrons held in the core, so their moment and levels are left out. Its PAW file is pslibrary's, regenerated with an added f projector that was set by agreement with VASP."], "values": {"filled_shells": {"Ho 5d": {"electrons_per_atom": 2.4, "centre_eV": -3.06, "lower_mark_eV": -8.5, "upper_mark_eV": -0.5}, "Ni 3d": {"electrons_per_atom": 8.9, "centre_eV": -2.73, "lower_mark_eV": -4.3, "upper_mark_eV": -1.4}, "Si 3p": {"electrons_per_atom": 2.9, "centre_eV": -3.9, "lower_mark_eV": -7.9, "upper_mark_eV": -1.1}}, "states_at_the_fermi_level_per_eV_per_atom": 0.33, "mean_states_per_eV_per_atom_in_ranges_from_the_fermi_level": {"−1.5 to 0 eV": 0.48, "−0.3 to 0 eV": 0.35, "0 to 0.3 eV": 0.32, "0 to 1.5 eV": 0.25}, "shares_at_the_fermi_level_percent": {"Ho 5d": 35, "Si 3p": 29, "Ni 3d": 23, "the rest": 13}, "states_at_the_fermi_level_per_eV_per_atom_of_its_element": {"Ho 5d": 0.46, "Ni 3d": 0.31, "Si 3p": 0.19}}, "structure": {"cell": {"a": 3.949, "b": 16.345, "c": 3.938}, "sites": [["Ho", "4c", 0, 0.1062, 0.25], ["Ni", "4c", 0, 0.3228, 0.25], ["Si", "4c", 0, 0.4599, 0.25], ["Si", "4c", 0, 0.7497, 0.25]], "relaxed_in": "r²SCAN", "starting_structure": "a calculated one from the Materials Project"}, "ground_state": {"method": "r²SCAN", "program": "our DFT code", "energy_above_hull_meV_per_atom": 0, "magnetic_order_without_4f_moments": "none"}, "notes_on_the_results": {"notes": ["Within 1.5 eV of the Fermi level the density of states, per eV and atom and averaged over about 0.1 eV, is highest (0.67) at −1.30 eV. Within 1.5 eV of the Fermi level it is lowest (0.18) at +0.65 eV."]}, "run_times": {"this_property": ["Our DFT code, r²SCAN single point with density of states (8 atoms, 9×9×9 k-mesh, 17×17×17 k-mesh for the density of states): 25 s on 16 vCPUs (AMD EPYC)."]}}